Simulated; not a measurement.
{"film": "amorphous In–Ga–Zn oxide (In:Ga:Zn = 1:3:6)", "defect": "one added H", "method": "Plane-wave PAW DFT in VASP 6.6.1, with the potentials In_d, Ga_d_GW, Zn, O and H, at 450 eV, in a periodic amorphous cell of about 72 metal atoms, made self-consistent at the one k-point (¼, ¼, ¼). Each run begins with a rough one in PBEsol, which in a charged cell gives a BRMIX warning, as it starts from neutral atoms. Every run is a single point at a structure that r²SCAN relaxed in our DFT code, in a cell that a learned potential had quenched. A defect's structure is a minimum from a search about one site. It needn't be the lowest there, nor its charge the stable one. The cell has one defect for about 100 O, and a uniform background cancels any charge. Its O are matched to the perfect film's by the least movement, which also names any vacant site, and a distance from the defect is from the nearest of that site and its H. r²SCAN and LAK are meta-GGAs, and HSE06 is a screened hybrid. A quadrupole coupling, as NMR sees it, is C_Q = eQV_zz/h, where V_zz is the largest principal value in size of the electric field gradient at the nucleus, with the atoms at rest and no spin. η is that tensor's asymmetry, from 0 to 1, and near 1 the sign of C_Q means little. Q is 2.85783 for ²H, −25.58 for ¹⁷O, 772 for ¹¹⁵In, 107 for ⁷¹Ga and 122 for ⁶⁷Zn, in mb (Pyykkö, Mol. Phys. 116, 1328, 2018), the last good to 8%. The cores are frozen, so their polarisation is left out. The atoms described are any H, any hydroxyl's O, the nearest metal to any H on metal and, where electrons are trapped, the nearby metal or pair of metals whose spheres gain most s electrons in r²SCAN. Beside an H, those must also match the metals that hold the electrons in our DFT code. If that leaves no O or no metal, the most changed one is added, which is that within 4 Å whose 1s level the defect moves most, up or down. In, Ga and Zn count as bonded to O within 2.65, 2.35 and 2.5 Å, and to H within 2.45, 2.2 and 2.25, and H to O within 1.3.", "film's_making": "The film is modelled by 8 cubic, periodic and stoichiometric cells of 154 atoms, with no surface and no hydrogen of their own. A learned potential cooled each from a melt, at 10 K/ps from 1,900 to 700 K, at no pressure. r²SCAN relaxed the cells to zero pressure, though a cube keeps a shear stress of about 1 GPa, and aged them: it put a vacancy (neutral, and +2) or a proton at each O, or a hydride beside each metal atom, relaxed, undid that and relaxed again, and kept any form that was over 0.04 eV lower with no O–O or metal–metal bond. A wider search can still find lower ones. A sputtered or ALD film isn't made so, and its structure may differ.", "known_errors": "Against PySCF's r²SCAN with all electrons in 11 small molecules, the gradients at In, Ga and Zn were on average 10 to 12% too small with the usual potentials, and 2 to 4% with semicore ones, which free the next s and p shells. With either they were about 4% too small at O, and 3% too large at H. In four cells of amorphous InGaZnO₄, semicore potentials raised In's by 10%, Ga's by 9% and Zn's by 4%. No value here is corrected for that. In five defects' cells with the usual potentials, a cutoff of 600 eV or four k-points moved an element's in r²SCAN by under 1% on average. No larger cell was tried, and no second code has repeated a film.", "lab_check": "Against seven measured couplings of Zn, Ga and O in crystalline oxides and hydroxides, r²SCAN's median miss was 20%, which misses our bar of 15%, LAK's 20% and HSE06's 18%. r²SCAN's were 20 to 26% too small at three Ga, 43% at the one Zn, and up to 17% too large at three O. With semicore potentials, which we tried afterwards, its median miss was 18%. We found none at In or H, or in a film.", "series": "Quadrupole couplings: added H atoms in amorphous In–Ga–Zn oxide (In:Ga:Zn = 1:3:6)", "cell": {"name": "cell 5, site 106", "atoms_with_no_defect": "In7 Ga21 Zn42 O84", "side_Å": 12.36, "film's_density_g/cm³": 5.44}, "charge": "−1", "hydrogen_is": "H on metal", "atoms_within_4_Å_of_the_defect_or_described_below,_by_their_numbers_in_this_cell,_xyz_in_Å": "H 154: 0.00 0.00 0.00; In 3: 1.48 1.00 -0.36; Zn 28: -1.57 -0.43 -0.98; O 92: -2.14 -0.90 0.83; Zn 29: -1.35 2.00 0.81; O 106: -1.80 1.54 -1.03; O 86: 1.14 0.56 -2.46; O 103: -0.60 -1.94 -1.92; O 91: 2.72 -0.72 -0.02; O 102: 0.40 -1.40 2.43; O 111: 0.38 2.81 0.14; O 144: 1.99 1.08 1.88; Zn 56: 0.41 0.47 2.91; Zn 39: 1.85 -1.98 1.25; Zn 52: -1.16 -2.46 1.55; Ga 17: 0.83 -1.20 -2.80; O 127: -1.41 1.26 2.66; Ga 11: -2.76 0.02 2.26; O 123: 0.83 -3.51 0.60; Zn 67: -0.53 3.23 -1.76; Zn 44: 0.49 -3.57 -1.33; O 145: 2.07 -2.45 -2.22; O 96: 3.14 2.17 -0.93", "about_this_form": ["This form came from a search for H on metal, which usually isn't the lowest at this charge: in r²SCAN a hydroxyl beside a metal–metal bond is often lower."], "nuclei": [{"nucleus": "²H of atom 154", "is": "an H on metal", "neighbours_(and_how_many_O_each_metal_has)": "In at 1.82 Å (5 O), Zn at 1.90 Å (4 O); nearest O at 2.47 and 2.59 Å", "C_Q_MHz": {"r²SCAN": 0.052, "LAK": 0.054, "HSE06": 0.053}, "η": {"r²SCAN": 0.13, "LAK": 0.13, "HSE06": 0.14}}, {"nucleus": "¹⁷O of atom 86", "is": "the most changed O within 4 Å", "neighbours_(and_how_many_O_each_metal_has)": "Ga at 1.82 Å (4 O), Zn at 1.91 Å (4 O), In at 2.17 Å (5 O)", "from_the_defect_Å": 2.77, "in_the_perfect_film": "Ga at 1.84 Å (4 O), Zn at 1.96 Å (4 O), In at 2.12 Å (5 O)", "moved_from_there_Å": 0.16, "in_the_perfect_film_in_r²SCAN": {"C_Q_MHz": 4.95, "η": 0.41}, "C_Q_MHz": {"r²SCAN": 4.52, "LAK": 4.18, "HSE06": 4.72}, "η": {"r²SCAN": 0.26, "LAK": 0.29, "HSE06": 0.27}}, {"nucleus": "¹¹⁵In of atom 3", "is": "the nearest metal to an H on metal", "neighbours": "O at 2.11, 2.16, 2.17, 2.17 and 2.30 Å; H at 1.82 Å; nearest metal Zn at 3.16 Å", "from_the_defect_Å": 1.82, "in_the_perfect_film": "O at 2.06, 2.08, 2.11, 2.12 and 2.23 Å; nearest metal Zn at 3.19 Å", "moved_from_there_Å": 0.18, "in_the_perfect_film_in_r²SCAN": {"C_Q_MHz": -150, "η": 0.83}, "C_Q_MHz": {"r²SCAN": -218, "LAK": -221, "HSE06": -228}, "η": {"r²SCAN": 0.55, "LAK": 0.55, "HSE06": 0.54}}], "other_atoms_within_4_Å": {"columns": "the atom (and its neighbours), its distance from the defect in Å, C_Q in MHz in the perfect film in r²SCAN, the same here in r²SCAN, LAK and HSE06, and η here in r²SCAN", "rows": ["Zn 28 (4 O and 1 H, was 4 O) 1.90 26.3 15.1 15.2 15.2 0.60", "O 92 (GaZn2) 2.47 4.91 5.53 5.35 5.64 0.84", "Zn 29 (4 O) 2.54 -21.2 -19.2 -19.5 -19.9 0.58", "O 106 (GaZn3) 2.59 3.22 2.42 2.16 2.54 0.57", "O 103 (InGaZn2) 2.79 3.28 3.37 3.20 3.46 0.51", "O 91 (InGaZn2) 2.81 -2.96 2.47 2.34 2.58 0.86", "O 102 (Zn4) 2.83 -1.64 -1.43 -1.37 -1.45 0.42", "O 111 (In2Zn2) 2.84 -3.13 -2.43 -2.26 -2.63 0.12", "O 144 (InZn3) 2.94 -1.16 1.98 1.88 1.97 0.85", "Zn 56 (4 O) 2.98 -9.9 11.7 12.0 11.9 0.40", "Zn 39 (4 O) 2.98 -18.4 -18.4 -18.6 -19.2 0.68", "Zn 52 (5 O) 3.13 32.4 36.1 37.0 36.2 0.13", "Ga 17 (4 O) 3.16 14.1 -15.1 -15.1 -16.0 0.70", "O 127 (GaZn3) 3.26 -1.85 -1.86 -1.75 -1.98 0.42", "Ga 11 (4 O) 3.57 -15.9 -13.8 -13.9 -14.5 0.52", "O 123 (GaZn3) 3.66 -2.63 -2.80 -2.67 -2.95 0.95", "Zn 67 (5 O) 3.71 12.2 9.5 9.9 9.6 0.84", "Zn 44 (5 O) 3.84 6.0 -6.5 -6.7 -6.8 0.76", "O 145 (Ga2Zn) 3.90 4.72 4.68 4.45 4.80 0.59", "O 96 (InGaZn) 3.93 3.38 3.72 3.49 3.89 0.10"]}, "run_times": ["r²SCAN ground state, with core levels and field gradients, in VASP, 2 runs (154 to 155 atoms): 470 to 549 s each on 16 vCPUs (AMD EPYC).", "LAK ground state, with core levels and field gradients, in VASP (155 atoms): 583 s on 16 vCPUs (AMD EPYC).", "HSE06 ground state, with core levels and field gradients, in VASP (155 atoms): 1,752 s on 16 vCPUs (Intel Xeon)."]}